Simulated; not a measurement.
{"formula": "SbP5O14", "space_group": "Pnma", "property": "point defect", "of": {"defect": "O vacancy", "site": ["O", "8d", 0.1248, 0.5026, 0.6755]}, "method": {"name": "HSE06 supercell at one k-point, with the atoms held where r²SCAN left them after a search in PBEsol, and corrected for its size", "program": "VASP 6.6.1, with our DFT code for the band gap and the permittivities, and pydefect 0.10.1 for the correction", "known_error": "Seven anion vacancies' levels were 0.5 eV from measured ones on average."}, "notes": ["Only the nearest neighbours are listed, so longer bonds may be left out.", "The remaining notes are on the crystal's structure and ground state.", "The gap in r²SCAN is typically 20 to 30% too narrow, by our tests.", "With spin–orbit coupling a gap in r²SCAN is usually too narrow, so it needn't be nearer the real one than the gap without."], "caution": "Some of these results are doubtful; see the notes after them.", "values": {"host_band_gap_eV": 6.32, "stable_charges": [2, 0, -2], "further_charges_may_be_stable": true, "transition_levels": [{"charges": "+2/0", "above_valence_band_eV": 3.07, "below_conduction_band_eV": 3.25}, {"charges": "0/-2", "above_valence_band_eV": 3.95, "below_conduction_band_eV": 2.38}]}, "structure": {"cell": {"a": 8.739, "b": 12.884, "c": 9.117}, "sites": [["Sb", "4c", 0.0207, 0.25, 0.083], ["P", "4c", 0.435, 0.25, 0.0056], ["P", "8d", 0.0029, 0.582, 0.2999], ["P", "8d", 0.248, 0.5652, 0.7721], ["O", "4c", 0.2768, 0.25, 0.9492], ["O", "4c", 0.4707, 0.25, 0.165], ["O", "8d", 0.0059, 0.6305, 0.156], ["O", "8d", 0.0296, 0.1536, 0.5641], ["O", "8d", 0.1248, 0.5026, 0.6755], ["O", "8d", 0.1511, 0.1161, 0.1617], ["O", "8d", 0.1559, 0.526, 0.3491], ["O", "8d", 0.1737, 0.6259, 0.8893]], "relaxed_in": "r²SCAN", "starting_structure": "a guess, made by putting other elements into another crystal's structure, and relaxing or resizing it with learned potentials"}, "ground_state": {"method": "r²SCAN", "program": "our DFT code", "energy_above_hull_meV_per_atom": 0, "magnetic_order": "none"}, "notes_on_the_results": {"notes": ["Charges from +2 to −4 were calculated, in a supercell of 80 atoms whose images lie 8.7 Å apart. There, at one mean-value k-point, away from Γ, VASP relaxed 22 defect structures with PBEsol, and then, with r²SCAN, the best at each charge that the defect held. A relaxation stops, often at its first step in the second functional, once it is predicted to gain under 4 meV more in the first or 8 meV in the second, and that gain is counted. One that runs out of steps may have up to 50 meV left. The size correction (after Kumagai and Oba) uses a static permittivity of 11 to 21 by axis. Of three sites it is on the one that is lowest at a charge of +2, by 1.51 and 2.74 eV in PBEsol. Its other charges were started only there, and on another site its levels may differ. Of the eight sites that O has, only three were calculated.", "VASP then ran HSE06 on seven of the defect's structures and on the perfect cell, with the atoms held. Those are the states that were stable in r²SCAN or might become so, and the hybrid hasn't tested any other charge. The valence-band top is the perfect cell's highest level, moved by r²SCAN's step from its k-point to the true top, and the gap of 6.3 eV is HSE06's by our DFT code. These values leave out spin–orbit coupling, which narrows the ground state's gap by 0.14 eV.", "The study in r²SCAN has these doubts. A charge more negative than −2 would be unusual for this defect, and isn't counted. Whether a charge more negative than −2 is stable isn't known, since that turns on an energy that this method can't give. The hybrid ran only on its structures, so a level beside a charge of −3 isn't settled here either.", "As the Fermi level rises through the gap, the defect's charge seems to go from +2 to 0, then −2, then −3, then −4. (+2/0) lies 3.07 eV above the valence-band top and 3.25 eV below the conduction-band bottom. It takes more than one electron at once (negative U), and there the charge +1 lies 1.15 eV higher. (0/−2) lies 3.95 eV above the valence-band top and 2.38 eV below the conduction-band bottom. It takes more than one electron at once (negative U), and there the charge −1 lies 0.73 eV higher. (−2/−3) isn't settled, and came out 5.30 eV above the valence-band top and 1.03 eV below the conduction-band bottom. (−3/−4) isn't settled, and came out 5.57 eV above the valence-band top and 0.75 eV below the conduction-band bottom.", "Counting from the valence-band top, the study from r²SCAN's energies, in the same gap, has (+2/0) at 2.91 eV; (0/−2) at 3.94 eV; (−2/−3) at 5.29 eV; (−3/−4) at 5.57 eV. Not all of that study's levels are settled.", "At a charge of +2, one P atom nearby moves 1.3 Å away from the site, and then has 4 O at 1.47 to 1.63 Å, while one other P atom moves 0.8 Å away from the site. At a charge of 0, its 2 nearest P (at first 1.58 to 1.61 Å away) move by 0.2 to 0.4 Å inwards. At a charge of −2, one O atom nearby moves 1.0 Å away from the site, and then has 1 P at 1.54 Å. At a charge of −3, with one unpaired electron and 78% of the atoms' spin on one Sb, one O atom nearby moves 1.0 Å away from the site, and then has 1 P at 1.56 Å and 1 Sb at 2.17 Å, while 4 other O atoms move 0.5 to 0.6 Å. At a charge of −4, one Sb atom nearby moves 1.2 Å towards the site, and then has 4 O at 2.25 to 2.51 Å.", "At a charge of −3 or −4 the defect has more electrons than its kind usually holds. The extra electrons may be trapped on the host's atoms beside it, and no run shows whether they would be lower if trapped far away.", "HSE06 often makes so wide a gap too narrow, by a few tenths of an eV or, in the widest, by over 2 eV, so levels may lie further from one edge or both than is given, and one just inside the true gap may be missed.", "The remaining notes are on the crystal's structure and ground state.", "The ground state's band edges weren't searched for again with spin–orbit coupling, so its gap with that may be too wide."]}, "run_times": {"this_property": ["Our DFT code, r²SCAN single point (80 atoms, 12 k-points): 10 s on 16 vCPUs (AMD EPYC).", "Our DFT code, HSE06 single point with band energies (80 atoms, 4 k-points, bands at 2 k-points): 5.6 min on 32 vCPUs (Intel Xeon).", "Our DFT code, r²SCAN single point with band energies (80 atoms, 24 k-points, bands at 4 k-points): 55 s on 16 vCPUs (Intel Xeon).", "Our DFT code, r²SCAN DFPT Γ-point phonons, permittivity and Born charges with their ground state (80 atoms, 12 k-points, further k-points of its own for the field's response): 4.3 min on 16 vCPUs (AMD EPYC).", "pydefect, finite-size charge corrections, 30 runs: 2 to 4 s each on 4 vCPUs (AMD EPYC), summing to 77 s.", "Its runs, timed or not, include those on the perfect crystal, and the semilocal search for the defect's structures."]}}